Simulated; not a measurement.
{"property": "binding of a point defect to a dislocation", "host": "BN", "host_structure": "zinc-blende", "dislocation": "perfect screw dislocation", "burgers_vector": "1/2⟨110⟩, 2.55 Å long", "line": "⟨110⟩", "form": "another bonding, which relaxed from the start 'shuffle set, in the middle of a six-membered ring' (rings as seen along the line)", "defect": "interstitial Mg", "series": ["Interstitials at the perfect screw dislocation (glide set) in c-BN, by defect", "Interstitial Mg at the dislocations of c-BN, by dislocation"], "definition": "The defect's energy in the perfect crystal less that at its best place found at the core, each over the same cell without it, so that a positive value means attraction. The defect is defined by the atoms added and removed, and may take any shape. The main value has the Fermi level at the middle of each method's own gap, and on each side the charge that HSE06 makes stable there, among those found. The cores' own bands keep their filling.", "cell": "A periodic cell of 576 atoms, 10.2 Å long along the line, has two straight dislocations of opposite sign. Each lies 13 Å from the nearest other, and the cell was strained to cancel its mean stress, except along the line. They were begun undissociated, and the cell is too small for widely split partials. One dislocation takes the defect.", "method": "Plane-wave PAW DFT in our DFT code, at 0 K, with no vibrations or spin–orbit coupling. Every run has a cutoff of 330 eV (the middle of its fade, and below the program's default for many elements) and Gaussian smearing of 0.01 eV. r²SCAN relaxed the structures, at its own lattice. The values in HSE06 and a dielectric-dependent r²SCAN hybrid (22.4% exact exchange, which is 1/ε∞ in r²SCAN) are single points on those. Each supercell's energy follows our DFT code's search for lower electronic states, magnetic ones included. The reference is a perfect supercell of 576 atoms with the same length along the line. Forces are under 0.02 eV/Å, at the k-point (¼, ¼, ¼). Charged cells have Kumagai and Oba's correction, with r²SCAN's static permittivity (a mean of 6.9), and the two cells are aligned by the potential at the atoms farthest from the cores. A charge counts only where our own test finds its carriers bound to the defect, and not spread through the cell or along a core. A carrier that only a hybrid's own relaxation would trap is missed.", "search": "At the core the learned potential PET-MAD made 91 relaxations, from unlike hollows and other places and from random leaps. At each charge of the main search another learned potential relaxed 71 starts. In 280 more in all, the interstitial had changed places with a near atom. DFT relaxed 22 structures: the lowest of those, and at other charges its own lowest and some with a bond opened. The perfect crystal was searched likewise, with 32 in DFT.", "known_errors": "This kind of calculation missed its small check against measurements. In Si, r²SCAN binds neutral O 44% and neutral B 90% more strongly than measured, and neutral Au 53% more weakly, though measurements average over sites. A weaker check of sites, mostly against images of nitride alloys, passed with 9 of 10: in eight cases in GaN, AlN and diamond (four from one experiment) r²SCAN puts the solute on the observed side of the core, as its size alone would, and in GaN it picks the dislocation that gathers more Al, but not the one that gathers more Mg. Binding energies in other hosts, and the charge levels, are unchecked. In 15 repeats, a cell with 1.8 times the atoms changed r²SCAN's binding by 0.025 eV (3%) on average, and by up to 0.08 eV (20%) for a charged dopant in GaAs. In 5, a longer line changed it by 0.016 eV (1%) on average. In 29 random cases, two searches from different seeds, one twice as wide and neither with exchanges of atoms, gave main values within 0.05 eV in 25. For a vacancy and an interstitial in SiC they differed by 0.6 and 0.7 eV (19 and 66%). In 6 cases the energy at some charge differed by over 0.1 eV, so the other charges and the levels are less sure. On 67 bindings in 14 semiconductors, r²SCAN in VASP differed by 0.024 eV (2%) on average, and at most by 0.18 eV (43%), for Cu in InP. That leaves out five in which VASP ended in another spin state, and those in which it gave no value. In 58 tests of r²SCAN, PBEsol and RPBE on small cells, these settings gave forces within 0.5% of those at 600 eV with the default cores.", "charge": {"at_the_core": 0, "in_the_perfect_crystal": 0}, "binding_energy_eV": {"r²SCAN": 7.57, "HSE06": 7.54, "dielectric-dependent r²SCAN hybrid": 7.65}, "agreement": "All find attraction. They span 0.11 eV, or 1% of their mean size.", "by_charge": {"+2": {"r²SCAN at the core": "5 N + 1 B at 1.75–2.08 Å, 0.0 μB", "r²SCAN in the perfect crystal": "4 B + 6 N at 1.82–1.89 Å, 0.0 μB", "binding_eV": {"r²SCAN": 5.72, "HSE06": 5.78}}, "+1": {"r²SCAN at the core": "6 N + 5 B at 1.81–2.19 Å, 1.0 μB", "r²SCAN in the perfect crystal": "6 N + 4 B at 1.78–2.11 Å, 1.0 μB", "binding_eV": {"r²SCAN": 7.63}}, "0": {"r²SCAN at the core": "6 N + 4 B at 1.82–2.27 Å, 0.0 μB", "r²SCAN in the perfect crystal": "4 N at 1.84–1.86 Å, 0.0 μB", "binding_eV": {"r²SCAN": 7.57, "HSE06": 7.54}}, "−1": {"r²SCAN at the core": "6 N + 5 B at 1.84–2.30 Å, 1.0 μB", "r²SCAN in the perfect crystal": "4 N + 1 B at 1.85–2.26 Å, 1.0 μB", "binding_eV": {"r²SCAN": 8.22, "HSE06": 8.26}}, "−2": {"r²SCAN at the core": "6 N + 2 B at 1.79–2.18 Å, 0.0 μB", "r²SCAN in the perfect crystal": "4 N + 1 B at 1.83–2.26 Å, 0.0 μB", "binding_eV": {"r²SCAN": 9.51, "HSE06": 9.75}}, "−3": {"r²SCAN at the core": "not calculated", "r²SCAN in the perfect crystal": "4 N + 2 B at 1.85–2.18 Å, 1.0 μB, and metastable, as freeing carriers to a band gains 0.98 eV"}}, "charge_levels": {"about": "Transitions between the charges that count, in eV above the perfect crystal's valence edge, so with no shallow, hydrogen-like ones. HSE06 has only the charges that r²SCAN makes stable, or nearly so, in or near its gap, at the core or in the crystal. The core's are given only within the window in which the clean core stays neutral, as judged by the clean array's bands and by opening or forming a bond to trap two carriers, with like trials of one.", "r²SCAN": {"crystal's_gap": 5.0, "in_the_perfect_crystal": {"+2/0": 2.34, "0/−1": 3.8, "−1/−2": 4.67}, "window": [1.66, 3.68], "at_the_core": {"+1/0": 1.84, "0/−1": 3.15, "−1/−2": 3.38}, "binding_eV_with_the_Fermi_level_at_the_window's_ends": [6.39, 8.4]}, "HSE06": {"crystal's_gap": 5.79, "in_the_perfect_crystal": {"+2/0": 2.87, "0/−1": 4.48, "−1/−2": 5.28}, "window": [1.71, 4.51], "at_the_core": {"+1/0": 2.37, "0/−1": 3.77, "−1/−2": 3.79}, "binding_eV_with_the_Fermi_level_at_the_window's_ends": [5.88, 8.98]}}, "by_place": {"about": "r²SCAN's binding at each unlike place that it relaxed, with the charge +2 there and in the perfect crystal. It leaves out 3 where the defect didn't hold that charge or the other dislocation changed, which may be lower.", "columns": ["x from the core's middle (Å)", "y", "the clean site's volume (% over the crystal's)", "nearest atoms", "binding (eV)"], "rows": [[2.2, 0.8, 2.6, "5 N + 1 B at 1.75–2.08 Å", 5.72], [-0.7, 0.2, 6.4, "5 N + 2 B at 1.82–2.10 Å", 5.29]]}, "structures_in_r²SCAN": {"about": "Of the main states. Atoms are given in Å from the guest, with z along the line, and at the core y normal to {111}. The crystal's nearest neighbours are 1.56 Å apart. An interstitial's clean site is the six nearest atoms of the clean cell. A Löwdin charge depends on its basis, and suits only a comparison of the two places.", "clean_core": {"period_ang": 2.55, "in_5.11_ang_of_line": {"rings_of_3_4_5_or_7_atoms": {}, "atoms_without_their_four_usual_neighbours": {"B bonded to 3 N": 2, "N bonded to 3 B": 2}}, "shortest_and_longest_bonds_ang": {"B–N": [1.35, 1.72]}, "least_and_greatest_bond_angle_deg": [99, 122]}, "at_the_core": {"ang_from_the_core's_middle": 2.6, "clean_site's_Voronoi_volume_percent_over_the_crystal's": 3.1, "electron's_potential_energy_at_the_clean_site_over_the_far_atoms'_eV": -0.25, "nearest_atoms": "6 N + 4 B at 1.82–2.27 Å", "host_atoms_that_moved_over_0.3_bonds": 4, "Lowdin_charge_e": 1.75, "moment_added_to_the_cell_muB": 0.0, "atoms": ["Mg 0.00 0.00 0.00", "N 1.19 -0.89 1.06", "N -1.51 -0.65 -1.05", "N 0.02 1.62 1.15", "N 1.12 -0.77 -1.49", "B 0.25 0.14 -2.05", "N 0.04 1.58 -1.46", "B 0.31 -0.58 2.08", "B -0.74 2.11 -0.09", "N -1.18 -0.72 1.76", "B -2.27 -0.04 0.03", "N -2.18 1.49 0.01", "B 1.03 -2.34 0.79", "B -1.36 -2.19 -0.85", "B 1.41 2.08 1.05", "B 2.53 -0.24 1.14"]}, "in_the_perfect_crystal": {"nearest_atoms": "4 N at 1.84–1.86 Å", "host_atoms_that_moved_over_0.3_bonds": 2, "Lowdin_charge_e": 1.68, "moment_added_to_the_cell_muB": 0.0, "relaxation_volume_from_the_cell's_pressure_ang3": 21.5, "atoms": ["Mg 0.00 0.00 0.00", "N 0.85 -0.60 1.52", "N -1.75 -0.57 0.07", "N -0.04 1.84 0.07", "N 1.04 -0.73 -1.35", "B -1.55 -2.07 0.07", "B 1.44 2.15 0.07", "B -0.60 0.42 -2.48", "B 0.76 -2.09 1.38", "B 2.23 -0.01 1.38", "B 0.02 -0.01 2.63", "B 0.82 -2.19 -1.22", "B 2.34 -0.04 -1.22", "B -0.76 2.15 1.35", "B -2.29 0.00 1.35", "B -0.82 2.26 -1.14", "B -2.41 0.02 -1.14", "B 0.58 -0.41 -2.62"]}}, "run_times": ["r²SCAN relaxation of the host alone in the dipole's cell, with a search for lower electronic states, in our DFT code (576 atoms): 15 s on one H100.", "a search of a defect's sites and shapes, with the learned potential PET-MAD, 2 runs (576 atoms): 695 to 1,064 s each on 16 vCPUs (AMD EPYC).", "r²SCAN relaxation of the defect in the dipole's cell, with a search for lower electronic states, in our DFT code, 21 runs (577 atoms): 17 to 47 s each on one H100.", "relaxations with a learned potential, and not DFT, 20 runs (577 atoms): 8 to 46 s each on one shared H100.", "r²SCAN relaxation of the defect in the dipole's cell, with a search for lower electronic states, in our DFT code (577 atoms): 633 s on 8 vCPUs (AMD EPYC 9755).", "r²SCAN relaxation of the host after the guest has left, in the dipole's cell, with a search for lower electronic states, in our DFT code, 11 runs (576 atoms): 16 to 74 s each on one H100.", "HSE06 single point of the defect in the dipole's cell, with a search for lower electronic states, in our DFT code, 5 runs (577 atoms): 24 to 29 s each on one H100.", "HSE06 single point of the host alone in the dipole's cell, with a search for lower electronic states, in our DFT code (576 atoms): 22 s on one H100.", "r²SCAN relaxation of carriers that the clean core traps, in the dipole's cell, with a search for lower electronic states, in our DFT code, 8 runs (576 atoms): 23 to 86 s each on one H100.", "HSE06 single point of carriers that the clean core traps, in the dipole's cell, with a search for lower electronic states, in our DFT code (576 atoms): 24 s on one H100.", "dielectric-dependent r²SCAN hybrid single point of the defect in the dipole's cell, with a search for lower electronic states, in our DFT code (577 atoms): 30 s on one H100.", "dielectric-dependent r²SCAN hybrid single point of the host alone in the dipole's cell, with a search for lower electronic states, in our DFT code (576 atoms): 36 s on one H100.", "r²SCAN relaxation of the host alone in the perfect supercell, with a search for lower electronic states, in our DFT code (576 atoms): 13 s on one H100.", "r²SCAN relaxation of the defect in the perfect supercell, with a search for lower electronic states, in our DFT code, 32 runs (577 atoms): 16 to 35 s each on one H100.", "HSE06 single point of the defect in the perfect supercell, with a search for lower electronic states, in our DFT code, 4 runs (577 atoms): 25 to 34 s each on one H100.", "HSE06 single point of the host alone in the perfect supercell, with a search for lower electronic states, in our DFT code (576 atoms): 31 s on one H100.", "dielectric-dependent r²SCAN hybrid single point of the defect in the perfect supercell, with a search for lower electronic states, in our DFT code (577 atoms): 38 s on one H100.", "dielectric-dependent r²SCAN hybrid single point of the host alone in the perfect supercell, with a search for lower electronic states, in our DFT code (576 atoms): 41 s on one H100."]}